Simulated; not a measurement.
{"film": "amorphous In–Ga–Zn oxide (In:Ga:Zn = 10:1:1)", "defect": "one H in an oxygen vacancy", "method": "Plane-wave PAW DFT in VASP 6.6.1, with the potentials In_d, Ga_d_GW, Zn, O and H, at 450 eV, in a periodic amorphous cell of about 72 metal atoms, made self-consistent at the one k-point (¼, ¼, ¼). Each run begins with a rough one in PBEsol, which in a charged cell gives a BRMIX warning, as it starts from neutral atoms. Every run is a single point at a structure that r²SCAN relaxed in our DFT code, in a cell that a learned potential had quenched. A defect's structure is a minimum from a search about one site. It needn't be the lowest there, nor its charge the stable one. The cell has one defect for about 100 O, and a uniform background cancels any charge. Its O are matched to the perfect film's by the least movement, which also names any vacant site, and a distance from the defect is from the nearest of that site and its H. r²SCAN and LAK are meta-GGAs, and HSE06 is a screened hybrid. A shift is a core electron's binding energy, as XPS sees it, less its element's mean in the perfect cell. An initial-state shift has no hole, and is that of the depth of r²SCAN's 1s level, for the metals too. A shift with the hole comes from the cost in total energy of taking an electron from one atom's O 1s, In 3d, Ga 2p or Zn 2p shell and out of the cell, while the valence electrons relax, without spin, and the atoms and the other core electrons are held. That cost less the 1s level's depth is set against its mean over eight O, or two atoms of that metal, drawn at random from the perfect cell, and the difference is added to the initial-state shift. A defect's cell is aligned with the perfect one on the levels of the half of the atoms that lie furthest from the defect. The atoms described are any hydroxyl's O, the nearest metal to any H on metal and, where electrons are trapped, the nearby metal or pair of metals whose spheres gain most s electrons in r²SCAN. Beside an H, those must also match the metals that hold the electrons in our DFT code. If that leaves no O or no metal, the most changed one is added, which is that within 4 Å whose 1s level the defect moves most, up or down. In, Ga and Zn count as bonded to O within 2.65, 2.35 and 2.5 Å, and to H within 2.45, 2.2 and 2.25, and H to O within 1.3.", "film's_making": "The film is modelled by 7 cubic, periodic and stoichiometric cells of 177 atoms, with no surface and no hydrogen of their own. A learned potential cooled each from a melt, at 30 K/ps from 1,900 to 700 K, at no pressure. Most compositions were cooled more slowly, but those like this one then tend to crystallise. 1 more of this film's cells was dropped for beginning to crystallise. r²SCAN relaxed the cells to zero pressure, though a cube keeps a shear stress of about 1 GPa, and aged them: it put a vacancy (neutral, and +2) or a proton at each O, or a hydride beside each metal atom, relaxed, undid that and relaxed again, and kept any form that was over 0.04 eV lower with no O–O or metal–metal bond. A wider search can still find lower ones. A sputtered or ALD film isn't made so, and its structure may differ.", "known_errors": "An initial-state shift can have the wrong sign beside a defect: in our first 450 or so defects, r²SCAN's hole added 0.4 to 1.0 eV at a hydroxyl, and took 0.3 to 1.0 eV from a metal with trapped electrons, 0.2 ± 0.1 from a hydride's metal and 0.1 ± 0.2 from an O beside a vacancy. Beside a charged defect that was alone, with no free carriers, the shifts would be roughly 0.2 eV higher for each positive charge and lower for each negative one, which can be 100% of them, and that isn't added. The few drawn atoms leave the zero of the shifts with a hole unsure by about 0.04 eV, or 8% of a shift of 0.5 eV. In five defects' cells, a cutoff of 600 eV or four k-points moved r²SCAN's shifts by at most 0.01 eV, or 2% of their mean size. Between gases, such shifts were within about 5% of those of PySCF with all electrons, though each metal had only two or three gases. No larger cell was tried, and no second code has repeated a film.", "lab_check": "Against hydroxyls' measured O 1s shifts in eight crystalline hydroxides and oxyhydroxides, r²SCAN's were 14% (0.16 eV) off on average, mostly too small, which passes our bar of 25%. LAK's and HSE06's were 12% off. In amorphous InGaZnO₄, ZnGa₂O₄ and ZnAl₂O₄, seven separations of O 1s from a metal's line, less the same in that metal's own oxide, were 92% (0.23 eV) off in r²SCAN, which misses that bar, though the sources themselves scatter by 0.1 to 0.3 eV. The shifts of metal–metal bonds in GaSe and InSe had the right sign and were 33% too small, but are too few for a test. No shift at a vacancy or a hydride was checked.", "series": "XPS shifts: single H atoms in oxygen vacancies in amorphous In–Ga–Zn oxide (In:Ga:Zn = 10:1:1)", "cell": {"name": "cell 6, site 122", "atoms_with_no_defect": "In60 Ga6 Zn6 O105", "side_Å": 13.31, "film's_density_g/cm³": 6.57}, "charge": "+1", "hydrogen_is": "H on metal", "metals_about_the_vacant_site_in_the_perfect_film": "Ga2Zn", "atoms_within_4_Å_of_the_defect_or_described_below,_by_their_numbers_in_this_cell,_xyz_in_Å": "the vacant site: 0.22 0.05 0.36; H 176: 0.00 0.00 0.00; Ga 62: 0.94 -0.95 -0.93; Zn 69: -1.38 -0.41 1.21; O 78: 0.37 -1.13 2.42; O 106: -2.26 1.26 0.85; O 128: 0.67 -2.66 -0.25; O 137: 0.30 -0.76 -2.64; Ga 61: 1.60 0.26 2.76; Ga 65: -0.80 0.78 -2.61; O 147: 2.68 -0.29 -1.08; O 92: 0.67 1.80 2.74; O 156: -2.30 -0.31 -1.98; O 83: 0.70 1.88 -2.32; O 151: 3.10 0.32 1.79; O 73: -2.57 -1.99 0.63; O 121: 1.31 3.15 -0.04; In 31: 2.60 1.93 -1.34; In 3: -0.62 3.42 -0.84; O 122: -1.89 2.34 -1.98; In 57: 1.22 -3.21 1.81; In 5: -3.39 1.28 -0.95; O 100: -2.52 -0.58 2.99", "about_this_form": ["A wider search in r²SCAN has since found a lower form at this site and charge."], "atoms": [{"line": "O 1s of atom 78", "is": "the most changed O within 4 Å", "neighbours_(and_how_many_O_each_metal_has)": "Ga at 1.88 Å (4 O), In at 2.17 Å (5 O), Zn at 2.25 Å (4 O), In at 2.33 Å (6 O)", "from_the_defect_Å": 2.38, "in_the_perfect_film": "Ga at 1.87 Å (4 O), In at 2.14 Å (5 O), In at 2.23 Å (6 O), In at 2.56 Å (7 O)", "moved_from_there_Å": 0.65, "initial-state_shift_in_r²SCAN_eV": 0.65, "of_which_the_change_from_the_perfect_film_eV": 0.43, "shift_with_the_hole_eV": {"r²SCAN": 0.62, "LAK": 0.63, "HSE06": 0.61}}, {"line": "Ga 2p of atom 62", "is": "the nearest metal to an H on metal", "neighbours": "O at 1.83, 1.85 and 1.87 Å; H at 1.63 Å; nearest metal Ga at 2.98 Å", "from_the_defect_Å": 1.63, "in_the_perfect_film": "O at 1.82, 1.85, 1.86 and 1.88 Å; nearest metal Ga at 3.06 Å", "moved_from_there_Å": 0.12, "initial-state_shift_in_r²SCAN_eV": 0.1, "of_which_the_change_from_the_perfect_film_eV": 0.17, "shift_with_the_hole_eV": {"r²SCAN": -0.03, "LAK": -0.06, "HSE06": -0.02}}], "other_atoms_within_4_Å": {"columns": "the atom (and its neighbours), its distance from the defect in Å, its initial-state shift in r²SCAN, and the change in that from the perfect film, in eV", "rows": ["Zn 69 (4 O and 1 H, was 4 O) 1.87 0.35 0.29", "O 106 (In2Zn) 2.73 -0.71 0.06", "O 128 (In3Ga) 2.75 0.37 -0.01", "O 137 (InGa2) 2.76 -0.20 -0.15", "Ga 61 (4 O) 2.77 -0.20 0.08", "Ga 65 (5 O) 2.84 0.06 -0.09", "O 147 (In2Ga) 2.87 0.34 -0.04", "O 92 (In2Ga) 2.99 0.06 0.08", "O 156 (In3Ga) 3.05 -0.01 -0.07", "O 83 (In2GaZn) 3.07 -0.16 -0.10", "O 151 (In2Ga, was In3Ga) 3.22 -0.46 -0.27", "O 73 (In3Zn) 3.31 0.31 -0.09", "O 121 (In4) 3.31 -0.32 -0.08", "In 31 (6 O) 3.48 0.09 -0.03", "In 3 (5 O) 3.58 -0.04 -0.10", "O 122 (In3Ga) 3.60 0.13 0.00", "In 57 (6 O) 3.70 -0.07 0.17", "In 5 (6 O) 3.75 -0.82 0.05", "O 100 (In3Zn) 3.85 -0.03 -0.13"]}, "initial-state_shifts_in_r²SCAN_of_the_cell's_104_O": {"mean_change_from_the_perfect_film_of_the_13_within_4_Å_eV": -0.03, "greatest_eV": {"here": 0.9, "at_the_same_sites_in_the_perfect_film": 0.9}, "number_over_+0.8_eV": {"here": 1, "at_the_same_sites_in_the_perfect_film": 1}}, "rough_addition_to_the_shifts_beside_the_defect_if_it_were_alone,_with_no_background_or_free_carriers,_as_a_point_charge_in_the_film's_calculated_static_permittivity_eV": 0.17, "mean_seconds_for_one_hole_on_16_vCPUs,_with_the_last_two_starting_from_r²SCAN's_orbitals": {"the start in PBEsol": 249, "r²SCAN": 401, "LAK": 516, "HSE06": 3050}, "run_times": ["r²SCAN ground state, with core levels and field gradients, in VASP, 2 runs (177 atoms): 704 to 793 s each on 16 vCPUs (AMD EPYC).", "single points with a core hole in r²SCAN, then LAK, then HSE06, in VASP, 2 runs (177 atoms): 3,556 to 4,881 s each on 16 vCPUs (AMD EPYC).", "LAK ground state, with core levels and field gradients, in VASP (177 atoms): 1,151 s on 16 vCPUs (AMD EPYC).", "HSE06 ground state, with core levels and field gradients, in VASP (177 atoms): 3,738 s on 16 vCPUs (AMD EPYC)."]}